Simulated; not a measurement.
{"formula": "Gd3Am2O10", "space_group": "C2/m", "property": "band gap", "method": {"name": "HSE06, without phonons or spin–orbit coupling", "program": "dft"}, "notes": ["HSE06 exaggerates a metal's splitting of the spins, and can make a half-metal of one that really has no such gap, or no moments.", "The calculation keeps the crystal's symmetry, so it could miss a gap that needs orbitals or charges to order, or atoms to pair.", "The remaining notes are on the crystal's structure and ground state.", "Nearly all the compounds of Am from which the hull is built are copies of like elements' compounds, so a missing competing phase is likelier than usual.", "A partly filled 5f shell has several states in r²SCAN, and a calculation can end in one that is up to 0.1 eV per atom above the lowest, with another gap and another ranking of the magnetic orders. In our tests against measurement, r²SCAN bound trivalent americium too weakly, by about 0.8 eV for each Am atom, and tetravalent by 0.4. So it can make americium divalent where it really isn't.", "r²SCAN can give a metal moments that are too large, or that the real one lacks, and can choose the wrong order."], "caution": "Some of these results are doubtful; see the notes after them.", "values": {"band_gap_eV": 0.0, "gap_of_one_spin_eV": 4.87}, "structure": {"cell": {"a": 11.86, "b": 5.372, "c": 8.408, "beta": 133.71}, "sites": [["Gd", "2a", 0, 0, 0], ["Gd", "4i", 0.3972, 0, 0.5956], ["Am", "4i", 0.1995, 0, 0.7994], ["O", "4h", 0, 0.2304, 0.5], ["O", "8j", 0.1071, 0.2493, 0.8957], ["O", "8j", 0.2039, 0.2593, 0.2909]], "relaxed_in": "r²SCAN", "starting_structure": "a guess, made by putting other elements into another crystal's structure, with its cell estimated from like compounds, by learned potentials and a fit to DFT's volumes"}, "ground_state": {"method": "r²SCAN", "program": "dft", "energy_above_hull_meV_per_atom": 36, "band_gap_eV": 0.0, "band_gap_with_spin_orbit_eV": 0.0, "magnetic_order": "ferromagnetic"}, "notes_on_the_results": {"notes": ["The valence and conduction bands overlap, by at least 0.18 eV.", "It is a half-metal in HSE06: the minority spin has a gap of 4.87 eV, with the Fermi level about 0.9 eV above the gap's lower edge.", "In r²SCAN it is a half-metal too.", "The remaining notes are on the crystal's structure and ground state.", "Another structure of this formula, one built by analogy with a form of La₃U₂O₁₀, in space group P-1, lies 18 meV per atom below the crystal.", "The ground state's moments on americium are the spins alone, without the orbital moments that spin–orbit coupling brings. The real moments on americium, and their order, may be quite different, or they may vanish.", "r²SCAN puts the filled 5f levels of americium too high and the empty ones too low, which can close a gap, and then makes its magnetic order unreliable. Such salts are usually insulators, so the real crystal may well have a gap."], "on_the_method": {"known_error": "In our tests HSE06 and r²SCAN disagreed on which magnets are half-metals, as on Co₂MnSi and Co₂FeSi, and we have no test of one spin's gap against measurement."}}, "run_times": {"this_property": ["HSE06 single point with band energies, 4 runs (15 atoms, 100 k-points, bands at 9 k-points, spin-polarised): 13 to 28 min each on 16 vCPUs (Intel Xeon), summing to 76 min.", "PBEsol+U single point, 8 runs (15 atoms, 18 k-points, spin-polarised): 15 to 91 s each on 4 vCPUs (Intel Xeon), summing to 5.5 min.", "PBEsol+U search for the lowest filling of the orbitals (15 atoms, 18 k-points, spin-polarised, light settings): 2.9 min on 4 vCPUs (Intel Xeon).", "Together these used 21 vCPU-hours."]}}